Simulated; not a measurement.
{"material": "amorphous Ti₀.₇Zr₀.₃O₂ on 4H-SiC", "family": "amorphous insulators on GaN and silicon carbide", "design": {"channel": "4H-SiC", "host": "Ti", "guest": "Zr", "share": 0.3, "nitrogen": 0}, "what": "one cell of amorphous Ti₀.₇Zr₀.₃O₂", "formula": "Ti24Zr10O68", "method": "Quenched from the melt with the learned potential PET-MAD, which also gave the vibrations, and relaxed with its cell in r²SCAN (our DFT code). The gap with vibrations is from one snapshot, so its difference from the gap at rest is noisy. A gap is at Γ. It passes over one filled level for every 20 anions, and up to as many empty ones that are spread over fewer than ten atoms. The number of empty levels that are passed over is 1 in r²SCAN, 0 in HSE06, and in dielectric-dependent PBE0 0 at rest and 0 in the snapshot. So those four gaps may not all end on the same level. With no empty level passed over in each, and the same filled ones, the gaps would be 3.40, 4.62, 5.20 and 5.08 eV. Our DFT code is version 0.2.0, and VASP is version 6.6.1, in our patched build r10. PET-MAD gives forces in two ways, as the gradient of its energy and by a quicker direct prediction, which needn't agree with it. This cell was quenched with the gradient, and the glasses in the method's own check against measurements with the direct forces. The optical permittivity is from r²SCAN in VASP.", "check_against_measurements": {"summary": "Barriers for holes were compared with 18 photoemission values from three groups, mostly of simple oxides on GaN. A change of insulator within one group's values was 0.63 eV off, against 1.03 eV for predicting no change, but among the metal oxides alone it was hardly better than predicting no change. Barriers for electrons failed the same check (1.6 eV off, no better than no change), and oxynitrides, the interface's own dipole and the other properties are unchecked.", "properties": {"barrier for holes": {"bar": "missed, with an error in a change of 0.63 eV, where 0.5 was allowed and predicting no change gives 1.03", "least_change_taken_as_resolved": "0.65 eV"}}, "failed": {"barrier for electrons": "an error in a change of 1.63 eV, against a bar of 0.50 and 1.60 for predicting no change"}}, "known_limit": "Against 12 measured cases on GaN and SiC, ten of this method's conduction edges were within about 0.8 eV, as often high as low. MgO's was about 3 eV too low, and that of an oxide of Al and Ti 1.5 eV too high. So a change in the barrier for electrons between insulators was no better than predicting none.", "caveats": ["By our own rule, a cell is partly crystallised if its cations' strongest Bragg peak is over half a perfect crystal's. Glassy ones have 0.15 to 0.4 of it, and some lie between.", "The hybrid's gaps of these glasses can miss those of real films by about 2 eV either way. Silica's is 9.9 eV against a measured 8.9 (Afanas'ev and Stesmans, 2000), and MgO's barriers on GaN are 2.3 eV for holes and 0.1 for electrons, against a measured 1.2 and 2.8 (Supardan and colleagues, 2019)."], "quench_ps": 14.1, "partly_crystallised": false, "density_g_cm3": 3.659, "optical_permittivity_zz": 4.326, "gap_ev": {"r2scan": 3.503, "hse06": 4.617, "dielectric_dependent_pbe0": 5.204, "dielectric_dependent_pbe0_with_vibrations": 5.077}, "cations": {"Ti": {"anions_around": 5.333, "median_bond_angstrom": 1.916}, "Zr": {"anions_around": 6.3, "median_bond_angstrom": 2.12}}, "largest_force_left_ev_angstrom": 0.06, "structure_from_learned_potential": {"lattice_angstrom": [[11.27, 0.0, 0.0], [0.0, 11.27, 0.0], [0.0, 0.0, 11.27]], "sites_fractional": [["Ti", 0.7708, 0.6883, 0.0549], ["O", 0.7659, 0.8443, 0.3715], ["Ti", 0.8768, 0.3558, 0.7632], ["O", 0.5333, 0.8376, 0.4628], ["Zr", 0.6971, 0.8765, 0.7916], ["O", 0.6442, 0.7017, 0.1668], ["O", 0.0797, 0.4935, 0.4618], ["Ti", 0.2683, 0.5827, 0.5236], ["O", 0.5223, 0.1338, 0.0484], ["O", 0.4849, 0.7188, 0.9818], ["O", 0.3825, 0.9526, 0.0528], ["Ti", 0.5652, 0.3049, 0.098], ["O", 0.7387, 0.7265, 0.8935], ["O", 0.2066, 0.1808, 0.5869], ["O", 0.6353, 0.6407, 0.4271], ["Ti", 0.6689, 0.0948, 0.9823], ["Zr", 0.438, 0.3714, 0.3495], ["Ti", 0.0246, 0.0949, 0.3662], ["Ti", 0.1635, 0.4806, 0.7332], ["Ti", 0.019, 0.8075, 0.1676], ["O", 0.6591, 0.5728, 0.6418], ["O", 0.635, 0.5355, 0.0061], ["O", 0.4146, 0.0317, 0.5264], ["O", 0.1821, 0.6205, 0.659], ["O", 0.5503, 0.3944, 0.4747], ["O", 0.994, 0.4106, 0.2221], ["O", 0.5607, 0.7465, 0.7448], ["O", 0.8685, 0.5523, 0.0536], ["O", 0.5409, 0.97, 0.727], ["Ti", 0.2111, 0.1601, 0.7455], ["O", 0.9375, 0.7133, 0.5078], ["Zr", 0.4145, 0.9294, 0.8609], ["Zr", 0.8547, 0.8673, 0.5273], ["Ti", 0.9258, 0.0402, 0.8079], ["O", 0.589, 0.925, 0.9552], ["O", 0.7471, 0.0473, 0.8442], ["O", 0.2054, 0.589, 0.1992], ["Ti", 0.5072, 0.5905, 0.1101], ["Ti", 0.5618, 0.9787, 0.5636], ["O", 0.3347, 0.2433, 0.4219], ["Ti", 0.6286, 0.7876, 0.3286], ["O", 0.3145, 0.7906, 0.8367], ["O", 0.5177, 0.4564, 0.2035], ["Ti", 0.267, 0.7173, 0.2644], ["O", 0.1389, 0.4002, 0.0609], ["O", 0.0087, 0.4331, 0.7237], ["O", 0.794, 0.366, 0.614], ["O", 0.3428, 0.0447, 0.2809], ["Zr", 0.1694, 0.326, 0.4706], ["Ti", 0.352, 0.6417, 0.8951], ["O", 0.4201, 0.631, 0.5618], ["O", 0.6827, 0.2647, 0.9748], ["O", 0.1454, 0.0153, 0.427], ["O", 0.754, 0.4574, 0.8297], ["O", 0.738, 0.3646, 0.1599], ["Zr", 0.702, 0.471, 0.4956], ["O", 0.4273, 0.7234, 0.2066], ["O", 0.3661, 0.5433, 0.039], ["O", 0.9265, 0.1979, 0.2369], ["Ti", 0.8464, 0.3425, 0.2754], ["Ti", 0.5031, 0.8519, 0.1007], ["O", 0.6789, 0.0843, 0.5424], ["O", 0.4778, 0.2364, 0.2265], ["O", 0.9057, 0.3355, 0.9299], ["O", 0.9423, 0.9892, 0.9602], ["O", 0.2724, 0.2227, 0.0911], ["O", 0.9947, 0.238, 0.4699], ["O", 0.5726, 0.9131, 0.2259], ["Ti", 0.0898, 0.2723, 0.1613], ["O", 0.2486, 0.418, 0.6083], ["Ti", 0.2981, 0.0839, 0.4315], ["Ti", 0.9726, 0.5943, 0.4059], ["O", 0.1752, 0.8356, 0.2153], ["Ti", 0.928, 0.0663, 0.1044], ["O", 0.0451, 0.1686, 0.0529], ["Ti", 0.7825, 0.4112, 0.9907], ["O", 0.8529, 0.8061, 0.1096], ["O", 0.0598, 0.7193, 0.0436], ["O", 0.3275, 0.0698, 0.8104], ["Zr", 0.2915, 0.3772, 0.9709], ["O", 0.2151, 0.5358, 0.8825], ["O", 0.0794, 0.0764, 0.7773], ["Zr", 0.826, 0.1949, 0.5399], ["O", 0.9934, 0.6684, 0.2583], ["O", 0.8796, 0.9114, 0.7166], ["O", 0.4645, 0.3459, 0.9879], ["O", 0.9907, 0.978, 0.2264], ["O", 0.7638, 0.0746, 0.1035], ["O", 0.2951, 0.4639, 0.3927], ["O", 0.234, 0.7029, 0.4217], ["Ti", 0.5615, 0.7004, 0.5722], ["O", 0.446, 0.5463, 0.8112], ["O", 0.8829, 0.1907, 0.7197], ["Ti", 0.3819, 0.1154, 0.1433], ["O", 0.2221, 0.31, 0.8188], ["O", 0.1446, 0.2177, 0.3064], ["O", 0.9063, 0.0319, 0.4715], ["Zr", 0.056, 0.553, 0.1123], ["O", 0.6961, 0.8443, 0.6063], ["O", 0.7562, 0.2916, 0.4011], ["Zr", 0.6188, 0.5915, 0.8238], ["O", 0.841, 0.5002, 0.3767]]}, "structure_after_r2scan": {"lattice_angstrom": [[11.631, -0.093, -0.081], [-0.093, 11.0, -0.181], [-0.081, -0.181, 11.174]], "sites_fractional": [["Ti", 0.7765, 0.7055, 0.0611], ["O", 0.7569, 0.8413, 0.3698], ["Ti", 0.8747, 0.3682, 0.7717], ["O", 0.5319, 0.8381, 0.4668], ["Zr", 0.7024, 0.8789, 0.7911], ["O", 0.6449, 0.711, 0.1613], ["O", 0.081, 0.4996, 0.457], ["Ti", 0.2683, 0.5995, 0.5209], ["O", 0.5289, 0.1303, 0.0565], ["O", 0.4912, 0.7114, 0.976], ["O", 0.3924, 0.9438, 0.0439], ["Ti", 0.5571, 0.3078, 0.0955], ["O", 0.738, 0.7298, 0.8993], ["O", 0.2194, 0.1774, 0.5853], ["O", 0.6267, 0.6346, 0.4271], ["Ti", 0.6692, 0.0969, 0.9819], ["Zr", 0.4363, 0.3769, 0.3523], ["Ti", 0.0333, 0.0915, 0.367], ["Ti", 0.1455, 0.5153, 0.7258], ["Ti", 0.0296, 0.8091, 0.1676], ["O", 0.6508, 0.5726, 0.6457], ["O", 0.6236, 0.521, 0.0087], ["O", 0.4365, 0.051, 0.521], ["O", 0.175, 0.6507, 0.6494], ["O", 0.5551, 0.3833, 0.4732], ["O", 0.9812, 0.4153, 0.2185], ["O", 0.5551, 0.7535, 0.7532], ["O", 0.8582, 0.5623, 0.0635], ["O", 0.5522, 0.9769, 0.7245], ["Ti", 0.2159, 0.1341, 0.7405], ["O", 0.9335, 0.7177, 0.5067], ["Zr", 0.4278, 0.9085, 0.8499], ["Zr", 0.8473, 0.8709, 0.5264], ["Ti", 0.9307, 0.0429, 0.806], ["O", 0.5964, 0.9246, 0.9547], ["O", 0.7509, 0.0524, 0.8456], ["O", 0.1984, 0.5913, 0.1943], ["Ti", 0.5037, 0.5891, 0.1082], ["Ti", 0.5718, 0.9849, 0.5632], ["O", 0.3283, 0.2477, 0.4158], ["Ti", 0.6212, 0.7852, 0.3296], ["O", 0.3186, 0.773, 0.832], ["O", 0.515, 0.4614, 0.2095], ["Ti", 0.2728, 0.7209, 0.2552], ["O", 0.1351, 0.3935, 0.0641], ["O", 0.9953, 0.4613, 0.737], ["O", 0.795, 0.3679, 0.6193], ["O", 0.3438, 0.0417, 0.2805], ["Zr", 0.172, 0.3273, 0.4749], ["Ti", 0.3556, 0.6272, 0.8924], ["O", 0.4162, 0.6374, 0.5675], ["O", 0.674, 0.2692, 0.9729], ["O", 0.1547, 0.0183, 0.4225], ["O", 0.7504, 0.4636, 0.8347], ["O", 0.7328, 0.3648, 0.1662], ["Zr", 0.7011, 0.4673, 0.4995], ["O", 0.4318, 0.723, 0.2041], ["O", 0.3638, 0.5385, 0.0399], ["O", 0.9235, 0.1958, 0.2426], ["Ti", 0.8407, 0.3407, 0.2777], ["Ti", 0.5144, 0.8548, 0.0977], ["O", 0.7058, 0.0702, 0.5467], ["O", 0.4687, 0.2411, 0.2261], ["O", 0.8978, 0.3448, 0.9394], ["O", 0.9394, 0.9801, 0.954], ["O", 0.2756, 0.2042, 0.0809], ["O", 0.0059, 0.2404, 0.4796], ["O", 0.5679, 0.9184, 0.2335], ["Ti", 0.0694, 0.2737, 0.1643], ["O", 0.2306, 0.4301, 0.6209], ["Ti", 0.3081, 0.0843, 0.4341], ["Ti", 0.9704, 0.5946, 0.4043], ["O", 0.1841, 0.8386, 0.2019], ["Ti", 0.9219, 0.0533, 0.1028], ["O", 0.0278, 0.1651, 0.05], ["Ti", 0.7724, 0.416, 0.9971], ["O", 0.8626, 0.8262, 0.1162], ["O", 0.0521, 0.7149, 0.0374], ["O", 0.331, 0.0383, 0.7936], ["Zr", 0.283, 0.3596, 0.9726], ["O", 0.2175, 0.5262, 0.8743], ["O", 0.0792, 0.0564, 0.7646], ["Zr", 0.8409, 0.1955, 0.5426], ["O", 0.9965, 0.6731, 0.2588], ["O", 0.8743, 0.913, 0.7131], ["O", 0.4539, 0.3366, 0.9875], ["O", 0.0024, 0.9797, 0.2271], ["O", 0.7657, 0.0757, 0.1013], ["O", 0.2965, 0.4707, 0.4026], ["O", 0.2471, 0.7181, 0.4152], ["Ti", 0.5607, 0.7004, 0.575], ["O", 0.4496, 0.5343, 0.8064], ["O", 0.8932, 0.1981, 0.725], ["Ti", 0.3838, 0.1079, 0.1401], ["O", 0.2237, 0.2755, 0.8271], ["O", 0.138, 0.2264, 0.3018], ["O", 0.9179, 0.0288, 0.4694], ["Zr", 0.049, 0.5494, 0.1085], ["O", 0.6953, 0.8318, 0.6079], ["O", 0.7619, 0.286, 0.4065], ["Zr", 0.6125, 0.5913, 0.8303], ["O", 0.8383, 0.5003, 0.382]]}, "run_times": ["r²SCAN and HSE06 on the channel's crystal in our DFT code (8 atoms): 8 s on 16 vCPUs (Intel Xeon).", "melt and quench of the insulator on the channel with PET-MAD, 10 runs (279 atoms): 669 to 2,172 s each on 16 vCPUs (AMD EPYC, Intel Xeon).", "r²SCAN relaxation of the stack in our DFT code, 10 runs (375 atoms): 197 to 633 s each on 16 vCPUs (AMD EPYC, Intel Xeon).", "melt, quench and vibrations of the glass with PET-MAD, on its energy's gradient, 6 runs (102 atoms): 3,363 to 4,327 s each on 4 vCPUs (AMD EPYC).", "r²SCAN relaxation of the glass in our DFT code, 6 runs (102 atoms): 132 to 402 s each on 16 vCPUs (AMD EPYC).", "levels of the glass in our DFT code, once with HSE06 and twice with dielectric-dependent PBE0, 6 runs (102 atoms): 235 to 548 s each on 16 vCPUs (AMD EPYC)."]}